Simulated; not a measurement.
{"formula": "La13Sc3", "space_group": "Amm2", "property": "electric field gradients and quadrupole couplings", "method": {"name": "r²SCAN", "program": "dft", "known_error": "In our tests on 74 crystals, none a known magnet or with a U, 83 quadrupole couplings lay typically 10% from the measured ones, but small ones can be far off, and in four salts with nearly degenerate d orbitals Fe's Mössbauer splittings were mostly 1.6 to 3 times too large."}, "notes": ["The gradients are for atoms at rest. Vzz is the tensor's principal value of largest size. A coupling is the size of eQVzz/h, for the isotope's tabulated quadrupole moment Q (Stone, IAEA, INDC(NDS)-0833, 2021). A site's number counts its element's sites in the structure's order.", "The remaining notes are on the crystal's structure and ground state.", "r²SCAN can give a metal moments that are too large, or that the real one lacks, and can choose the wrong order."], "caution": "Some of these results are doubtful; see the notes after them.", "values": {"sites": {"La1": {"Vzz_1e21_V_per_m2": 6.31, "asymmetry": 0.08, "isotope": "139La", "quadrupole_coupling_size_MHz": 31.4, "highest_NQR_line_MHz": 6.73}, "La2": {"Vzz_1e21_V_per_m2": 8.67, "asymmetry": 0.06, "isotope": "139La", "quadrupole_coupling_size_MHz": 43.2, "highest_NQR_line_MHz": 9.25}, "La3": {"Vzz_1e21_V_per_m2": 6.72, "asymmetry": 0.59, "isotope": "139La", "quadrupole_coupling_size_MHz": 33.5, "highest_NQR_line_MHz": 6.91}, "La4": {"Vzz_1e21_V_per_m2": -2.83, "asymmetry": 0.24, "isotope": "139La", "quadrupole_coupling_size_MHz": 14.1, "highest_NQR_line_MHz": 3.0}, "La5": {"Vzz_1e21_V_per_m2": -5.86, "asymmetry": 0.94, "isotope": "139La", "quadrupole_coupling_size_MHz": 29.2, "highest_NQR_line_MHz": 5.67}, "La6": {"Vzz_1e21_V_per_m2": -7.71, "asymmetry": 0.83, "isotope": "139La", "quadrupole_coupling_size_MHz": 38.4, "highest_NQR_line_MHz": 7.62}, "La7": {"Vzz_1e21_V_per_m2": 3.94, "asymmetry": 0.52, "isotope": "139La", "quadrupole_coupling_size_MHz": 19.6, "highest_NQR_line_MHz": 4.09}, "Sc1": {"Vzz_1e21_V_per_m2": 1.33, "asymmetry": 0.75, "Vzz_axis": "at 86° to its shortest bond (to Sc)", "isotope": "45Sc", "quadrupole_coupling_size_MHz": 7.08, "highest_NQR_line_MHz": 1.43}, "Sc2": {"Vzz_1e21_V_per_m2": 1.81, "asymmetry": 0.2, "Vzz_axis": "along b", "isotope": "45Sc", "quadrupole_coupling_size_MHz": 9.65, "highest_NQR_line_MHz": 2.06}}}, "structure": {"cell": {"a": 7.488, "b": 11.828, "c": 12.914}, "sites": [["La", "2a", 0, 0, 0], ["La", "2a", 0, 0, 0.4978], ["La", "2b", 0.5, 0, 0.0069], ["La", "4c", 0.2518, 0, 0.7429], ["La", "4d", 0, 0.228, 0.1753], ["La", "4e", 0.5, 0.2424, 0.1662], ["La", "8f", 0.2592, 0.2398, 0.4176], ["Sc", "2b", 0.5, 0, 0.4911], ["Sc", "4c", 0.2669, 0, 0.2593]], "relaxed_in": "r²SCAN", "starting_structure": "a calculated one from the Alexandria database"}, "ground_state": {"method": "r²SCAN", "program": "dft", "energy_above_hull_meV_per_atom": 53, "magnetic_order": "antiferromagnetic"}, "notes_on_the_results": {"notes": ["At La1, La2, La3, La4, La5, La6 and La7, a coarser mesh of k-points may change the gradient by up to a quarter, or by 0.04 × 10²¹ V/m² where it is small.", "The gradients are those of the magnetic state, whose order, uneven filling of the orbitals or slight distortion can give a site a gradient or an asymmetry that the structure's symmetry forbids. Where it makes a site's atoms differ, the largest is given. Vzz runs from −5.86 to +5.26 at La5 and from +3.30 to +3.94 at La7. An NQR line leaves out the hyperfine field of that order, which would split it.", "Where the asymmetry is near 1, Vzz's sign and axis say little.", "The remaining notes are on the crystal's structure and ground state.", "In its magnetic order, a distortion shifts atoms by up to 0.03 Å, which is averaged out in the structure that is given."]}, "run_times": {"this_property": ["r²SCAN single point with electric field gradients, with its SCF unconverged, 2 runs (32 atoms, 100 k-points, spin-polarised): 18 to 55 min each on 16 vCPUs.", "r²SCAN single point with electric field gradients (32 atoms, 100 k-points, spin-polarised): 12 min on 32 vCPUs (AMD EPYC).", "r²SCAN single point with electric field gradients (32 atoms, 50 k-points, spin-polarised): 49 min on 16 vCPUs (Intel Xeon).", "Together these used 39 vCPU-hours."]}}